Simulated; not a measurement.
{"material": "amorphous InGaZnO₄", "defect": "Hf in place of In", "method": "These results are calculated by density functional theory, in the hybrid HSE06 unless a key names another functional. The film is modelled by 6 periodic cells, with no surface, which were chosen from 8 for a low energy and a wide gap. First the learned potential PET-MAD-S 1.6 quenched them from the melt at about 60 K/ps, with springs to keep hot anions from pairing. r²SCAN then aged each by keeping whichever of over 100 local disturbances lowered it, and r²SCAN+rVV10 relaxed it to zero stress. Plain r²SCAN then relaxed its atoms once more. Each site is a random In atom of a cell. The film only relaxes about the defect, and isn't melted or annealed with it, so an impurity that was there during growth may be bonded otherwise. Our plane-wave PAW DFT code relaxed each charge at fixed volume and spin, first in r²SCAN (500 eV) from distorted starts and from the neighbouring charges' structures, and then in HSE06 (450 eV) from the best of those, at the k-point (¼, ¼, ¼), with Γ too for the band edges. Spin–orbit coupling and zero-point motion are left out. Charged cells have Kumagai and Oba's correction, and vertical levels that of Gake et al., both in our own code, with the film's dielectric constants from perturbation theory in r²SCAN, at Γ in one to three of its cells.", "known_error": "In our tests, mostly on vacancies, H and main-group guests in oxides and nitrides, a site's thermodynamic level in HSE06 moved by 0.05 eV in VASP at the same structures (root mean square), by 0.2 in a cell four times as large, and by 0.2 with 60% more starts, which moved a mean of six sites by 0.1. Most hardly moved, and a few by 1 eV or more. Those starts moved HSE06's vertical levels by 0.4 eV, and formation energies in both HSE06 and r²SCAN by 0.2, apart from two sites in Si₃N₄. Where we compared them, HSE06's gaps of such cells lay from about 1.5 eV under measured ones (SiO₂ and AlN) to about 1 over (Nb₂O₅), so whether a level near an edge is in a real film's gap isn't settled.", "check_against_measurements": "In HSE06, eleven vertical levels in amorphous oxides were 0.9 eV from measured absorption, photoemission and detrapping energies (root mean square), which misses our bar of 0.6, though an absorption also has the attraction that these leave out. The error in a change was 1.2 eV, against 2.1 for predicting none. HSE06's thermodynamic levels in two silicate glasses failed against redox potentials in melts: under 80% of pairs were in order, and changes were worse than predicting none. A melt compensates each charge and these cells don't, and the errors follow the defect's charge, by about 1 eV for each unit.", "definitions": "A level is the Fermi level at which two relaxed charges are equal in energy, whatever barrier lies between them. A vertical level keeps the atoms of its first charge, and has no attraction between electron and hole. Each method's edges are its own highest filled and lowest empty levels of the same cell with nothing added. They can be tail states, and they and the film's own traps can lie on the miscoordinated atoms that a fast quench leaves. U is the level at which a charge gains an electron less that at which it loses one. It is given only at sites where every carrier is on or beside the defect, and the spin on the Hf changes in both steps with no bond between anions made or broken, so its mean needn't be the difference of the mean levels. A carrier counts as spread if under about half of it lies in a sphere of 15 atoms' volume. So small a cell can't hold a shallow, hydrogen-like state. A state with no unpaired electron is spin-restricted. Each method has its own state of each charge, which is the lowest that it found, except that one with a spread carrier has to be 0.7 eV lower to count, and one with a carrier trapped elsewhere 0.5 eV. Charges that weren't tried can be lower, as the film itself can trap further carriers. A bond is any contact within 0.45 Å of the covalent radii's sum that no third atom bridges at over 80°. Formation energies have the Fermi level at the method's own valence edge, and exchange atoms with hcp Hf and tetragonal In. They leave out what the glass itself gained, where undoing the defect shows a gain. If the Hf held all the change, its formal valence would be the charge plus 3. An atom's spin or share is that in its Voronoi cell.", "charges_tried": ["+1", "0", "−1"], "site": "5 of 6", "place_angstrom": [0.23, 4.5, 3.02], "bonds_of_the_In_that_was_there_in_r2scan": "O at 2.08, O at 2.12, O at 2.15, O at 2.18, O at 2.21 Å", "the_host_cells_atoms_by_number_of_bonds_in_r2scan": {"Ga": {"4": 8, "5": 6, "6": 1}, "In": {"5": 9, "6": 6}, "O": {"3": 26, "4": 33, "5": 1}, "Zn": {"4": 9, "5": 6}}, "structure_before_relaxing_made_from_the_r2scan_host": {"lattice_angstrom": [[10.6, -0.059, 0.395], [-0.066, 11.175, 0.141], [0.393, 0.138, 10.858]], "positions_angstrom": {"Ga1": [1.38, 1.58, 4.5], "Ga2": [7.53, 7.0, 7.79], "Ga3": [9.62, 3.79, 11.62], "Ga4": [6.83, 8.03, 1.94], "Ga5": [9.24, 5.79, 5.77], "Ga6": [1.79, 3.6, 10.09], "Ga7": [7.7, 9.01, 9.91], "Ga8": [8.9, 9.95, 2.84], "Ga9": [10.63, 9.94, 10.48], "Ga10": [6.16, 10.02, 4.34], "Ga11": [10.18, 0.3, 7.82], "Ga12": [4.55, 5.73, 8.02], "Ga13": [0.6, 0.94, 1.08], "Ga14": [3.79, 7.86, 2.95], "Ga15": [2.96, 10.73, 3.1], "In16": [4.74, 8.88, 8.29], "In17": [4.04, 1.18, 6.01], "In18": [5.61, 6.95, 5.17], "In19": [6.97, 5.19, 2.85], "In20": [2.23, 6.42, 6.03], "In21": [8.05, 1.34, 9.71], "In22": [6.56, 4.03, 5.97], "In23": [4.73, 2.64, 8.94], "In24": [10.04, 5.07, 8.82], "In25": [2.7, 0.05, 8.93], "In26": [8.59, 1.82, 3.44], "In27": [10.65, 8.45, 7.77], "In28": [0.81, 7.82, 3.64], "In29": [9.82, 7.12, 0.9], "O30": [0.6, 2.84, 11.37], "O31": [8.21, 6.08, 9.19], "O32": [2.21, 4.14, 2.46], "O33": [0.51, 6.43, 2.05], "O34": [2.48, 11.25, 4.87], "O35": [0.88, 3.6, 8.49], "O36": [1.32, 8.24, 10.39], "O37": [10.33, 5.34, 10.89], "O38": [8.12, 6.76, 2.06], "O39": [5.58, 7.15, 3.04], "O40": [2.74, 2.77, 5.14], "O41": [0.54, 1.57, 6.31], "O42": [2.83, 6.67, 3.99], "O43": [5.39, 4.55, 9.18], "O44": [3.86, 10.44, 7.25], "O45": [8.47, 1.33, 7.61], "O46": [1.84, 1.09, 2.49], "O47": [6.68, 8.7, 5.5], "O48": [3.15, 2.37, 10.46], "O49": [8.86, 3.96, 2.55], "O50": [7.97, 11.05, 4.67], "O51": [1.2, -0.35, -0.07], "O52": [6.78, 8.56, 8.34], "O53": [3.13, 1.77, 7.86], "O54": [9.65, 8.81, 4.06], "O55": [5.58, 0.54, 4.77], "O56": [8.51, 3.34, 10.25], "O57": [6.19, 5.92, 7.02], "O58": [2.16, 9.14, 2.52], "O59": [5.65, 2.38, 6.96], "O60": [4.06, 10.01, 10.06], "O61": [4.07, 7.58, 6.56], "O62": [4.29, 9.35, 4.07], "O63": [10.51, 2.56, 4.36], "O64": [3.48, 7.29, 1.2], "O65": [7.12, 10.67, 10.28], "O66": [7.86, 2.65, 5.19], "O67": [10.95, 5.73, 5.14], "O68": [5.98, 4.92, 0.96], "O69": [9.68, 0.44, 2.34], "O70": [9.35, 9.18, 1.2], "O71": [4.34, 11.2, 1.99], "O72": [1.4, 8.38, 5.66], "O73": [4.21, 7.08, 9.25], "O74": [0.95, 6.62, 7.83], "O75": [9.0, 7.33, 6.73], "O76": [7.11, 1.85, 1.99], "O77": [5.32, 4.84, 4.45], "O78": [6.61, 8.07, 11.09], "O79": [1.01, 10.21, 8.31], "O80": [9.51, 10.02, 7.08], "O81": [9.87, 11.61, 9.85], "O82": [7.02, 9.69, 2.68], "O83": [9.47, 8.56, 9.65], "O84": [2.6, 5.19, 10.42], "O85": [4.55, 2.83, 2.53], "O86": [6.02, 1.85, 10.33], "O87": [9.13, 4.42, 7.02], "O88": [7.72, 5.6, 4.8], "O89": [3.25, 4.88, 7.04], "Zn90": [2.38, 8.95, 0.52], "Zn91": [7.26, 0.97, 6.08], "Zn92": [7.14, 4.77, 10.0], "Zn93": [3.66, 4.05, 3.83], "Zn94": [3.07, 9.4, 5.75], "Zn95": [8.57, 9.28, 5.63], "Zn96": [1.99, 3.18, 6.99], "Zn97": [5.28, 6.62, 10.97], "Zn98": [5.12, -0.26, 0.12], "Zn99": [5.55, 1.21, 2.92], "Zn100": [2.28, 5.76, 1.36], "Zn101": [5.82, 2.95, 1.01], "Zn102": [2.97, 2.49, 1.53], "Zn103": [9.54, 2.65, 6.36], "Zn104": [2.14, 6.77, 9.43], "Hf105": [0.23, 4.5, 3.02]}}, "gap_in_hse06_ev": 2.5, "gap_in_r2scan_ev": 1.34, "levels": [{"charges": "+1/0", "above_valence_edge_in_hse06_ev": null, "below_conduction_edge_in_hse06_ev": null, "notes_on_hse06": ["Here there is no value, as a carrier is spread over the cell at charge 0."]}, {"charges": "0/−1", "above_valence_edge_in_hse06_ev": null, "below_conduction_edge_in_hse06_ev": null, "notes_on_hse06": ["Here there is no value, as a carrier is spread over the cell at charge 0 and −1."]}], "states_in_hse06": [{"charge": "+1", "unpaired_electrons": 0, "lowest_of_the_charges_tried_at_fermi_levels": "throughout the gap", "formation_energy_in_r2scan_ev": -6.37, "correction_included_in_hse06_ev": 0.28, "bonds_of_the_added_Hf": "O at 1.95, O at 2.00, O at 2.04, O at 2.07, O at 2.12 Å", "unpaired_electrons_tried_in_either_method": [0], "starts": {"HSE06": 1, "r²SCAN": 6}, "largest_force_ev_per_angstrom": 0.029, "relaxed_positions_of_atoms_that_moved_over_0.15_angstrom": {"In19": [7.01, 4.93, 2.83], "O49": [9.16, 4.04, 2.54], "O56": [8.48, 3.27, 10.41], "O66": [7.96, 2.67, 5.31], "O69": [9.48, 0.55, 2.14], "O71": [4.44, 11.29, 2.09], "O76": [6.97, 2.64, 2.53], "O85": [4.37, 2.87, 2.47], "Zn99": [5.5, 1.43, 3.07], "Zn101": [5.66, 3.0, 0.99], "Zn103": [9.51, 2.65, 6.58]}}, {"charge": "0", "unpaired_electrons": 1, "carriers": "some spread over the cell", "bonds_of_the_added_Hf": "O at 1.95, O at 2.00, O at 2.04, O at 2.07, O at 2.12 Å", "atoms_with_most_spin": [{"atom": "In22", "spin": 0.03, "from_the_added_atom_angstrom": 5.0, "bonds": "O at 2.06, O at 2.11, O at 2.12, O at 2.22, O at 2.27 Å"}], "unpaired_electrons_tried_in_either_method": [1], "starts": {"HSE06": 2, "r²SCAN": 7}, "largest_force_ev_per_angstrom": 0.015, "relaxed_positions_of_atoms_that_moved_over_0.15_angstrom": {"In19": [7.0, 4.93, 2.83], "O49": [9.15, 4.04, 2.54], "O56": [8.49, 3.28, 10.4], "O66": [7.96, 2.67, 5.31], "O69": [9.47, 0.55, 2.13], "O71": [4.42, 11.3, 2.08], "O76": [6.97, 2.64, 2.52], "O85": [4.37, 2.87, 2.47], "Zn99": [5.5, 1.43, 3.06], "Zn101": [5.65, 3.01, 0.99], "Zn102": [2.83, 2.42, 1.52], "Zn103": [9.5, 2.65, 6.58]}}, {"charge": "−1", "unpaired_electrons": 0, "carriers": "some spread over the cell", "bonds_of_the_added_Hf": "O at 1.95, O at 2.00, O at 2.03, O at 2.07, O at 2.12 Å", "other_minima": [{"uncorrected_energy_over_this_in_hse06_ev": 0.75, "unpaired_electrons": 2}, {"uncorrected_energy_over_this_in_hse06_ev": 0.92, "unpaired_electrons": 2}], "unpaired_electrons_tried_in_either_method": [0, 2], "starts": {"HSE06": 4, "r²SCAN": 11}, "largest_force_ev_per_angstrom": 0.02, "relaxed_positions_of_atoms_that_moved_over_0.15_angstrom": {"In19": [7.0, 4.93, 2.83], "O49": [9.15, 4.05, 2.54], "O66": [7.96, 2.67, 5.31], "O69": [9.47, 0.56, 2.13], "O71": [4.42, 11.3, 2.08], "O76": [6.97, 2.64, 2.51], "O85": [4.37, 2.88, 2.48], "Zn99": [5.5, 1.43, 3.05], "Zn101": [5.65, 3.02, 0.99], "Zn102": [2.83, 2.42, 1.52], "Zn103": [9.5, 2.65, 6.58]}}]}